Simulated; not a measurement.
{"formula": "CeCdPa2O8", "space_group": "I-4m2", "property": "refractive index and optical absorption", "method": {"name": "r²SCAN by independent particles, moved to HSE06's gap, without excitons, local fields, phonons or spin–orbit coupling", "program": "dft", "known_error": "In our tests on 54 crystals with direct gaps over 1.2 eV, it missed the refractive index measured below the gap by 3% on average, while Abbe numbers were about a quarter too high, and absorption near the edge was often only half the measured."}, "notes": ["The onsets share the error of HSE06's gap. In our three tests on gaps that end in an empty f level, HSE06 without spin–orbit coupling lay 0 to 1.1 eV above the measured optical gap.", "The remaining notes are on the crystal's structure and ground state.", "Few compounds of Pa have been made, so a missing competing phase is likelier than usual.", "Where empty 5f levels set the gap, that in r²SCAN can be far narrower than a hybrid functional's, and we haven't tested it against measurement."], "caution": "Some of these results are doubtful; see the notes after them.", "values": {"refractive_index_at_long_wavelengths": 2.27, "electronic_permittivity": 5.17, "refractive_index_at_589_nm": 2.36, "birefringence_at_long_wavelengths": 0.001, "birefringence_at_589_nm": 0.0, "abbe_number": 19, "onset_of_direct_absorption_at_1_per_μm_eV": 3.52, "onset_above_band_gap_eV": 0.16, "onset_of_direct_absorption_at_10_per_μm_eV": 3.67, "direct_absorption_at_589_nm_per_μm": 0, "efficiency_of_an_ideal_solar_cell_0.5_μm_thick_by_direct_absorption_percent": 1.2}, "structure": {"cell": {"a": 5.402, "c": 10.735}, "sites": [["Ce", "2a", 0, 0, 0], ["Cd", "2c", 0, 0.5, 0.25], ["Pa", "2b", 0, 0, 0.5], ["Pa", "2d", 0, 0.5, 0.75], ["O", "16j", 0.2364, 0.2547, 0.6228]], "relaxed_in": "r²SCAN", "starting_structure": "a calculated one from the Alexandria database"}, "ground_state": {"method": "r²SCAN", "program": "dft", "energy_above_hull_meV_per_atom": 0, "magnetic_order": "none"}, "notes_on_the_results": {"notes": ["Every transition is moved up by 1.33 eV, which makes the least direct gap 3.37 eV, as in HSE06. That is also its band gap, to within 0.02 eV.", "The transition across r²SCAN's least direct gap, at Γ, is forbidden or nearly so: its Kane energy 2|p|²/m is under 0.01 eV. The first transition at that point whose mean Kane energy is 1 eV or more lies 2.00 eV higher.", "Some polarisation reaches 1 per μm at 3.51 eV, and at 3.61 eV all of them do, a spread of 0.10 eV. By axis, it is first reached at 3.51 eV across c and 3.61 eV along c.", "Up to 10 eV, the mean ε₂, smoothed by 0.1 eV, has peaks of 2.9 at 4.4 eV, 6.8 at 5.9 eV and 4.4 at 9.0 eV.", "If p, d or f levels of Pa form a band edge, spin–orbit coupling mixes them, which can brighten a weak or forbidden transition, though not one that parity forbids, and can shrink the spread between polarisations. r²SCAN misplaces the f levels of Ce and Pa, so the transitions from or to them are unreliable.", "Spin–orbit coupling, which is left out, narrows the least direct gap by 0.07 eV, and may move the onsets by as much."]}, "run_times": {"this_property": ["HSE06 single point with band energies (12 atoms, 75 k-points, bands at 7 k-points): 64 s on 16 vCPUs (AMD EPYC).", "r²SCAN single point with independent-particle optics (12 atoms, 5×5×5 k-mesh, 124 bands, k·p interpolation between the k-points): 74 s on 4 vCPUs (Intel Xeon).", "r²SCAN single point with independent-particle optics (12 atoms, 5×5×5 k-mesh, 1 k-point for the optics, 54 empty bands): 26 s on 4 vCPUs (Intel Xeon).", "Together these used 24 vCPU-minutes."]}}